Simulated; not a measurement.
{"formula": "Ti2NbGe6", "space_group": "C222", "property": "electric field gradients and quadrupole couplings", "method": {"name": "r²SCAN", "program": "dft", "known_error": "In our tests on 74 crystals, 83 quadrupole couplings of various elements lay typically 10% from the measured ones, and within 25% four times in five, though small ones can be far off."}, "notes": ["The gradients are for atoms at rest. Vzz is the tensor's principal value of largest size. A coupling is the size of eQVzz/h, for the isotope's tabulated quadrupole moment Q (Stone, IAEA, INDC(NDS)-0833, 2021). A site's number counts its element's sites in the structure's order."], "caution": "Some of these results are doubtful; see the notes after them.", "values": {"sites": {"Ti": {"Vzz_1e21_V_per_m2": 0.79, "asymmetry": 0.71, "isotope": "49Ti", "quadrupole_coupling_size_MHz": 4.74, "highest_NQR_line_MHz": 0.961}, "Nb": {"Vzz_1e21_V_per_m2": -1.27, "asymmetry": 0.11, "Vzz_axis": "along c", "isotope": "93Nb", "quadrupole_coupling_size_MHz": 9.83, "highest_NQR_line_MHz": 1.64}, "Ge1": {"Vzz_1e21_V_per_m2": -7.25, "asymmetry": 0.79, "isotope": "73Ge", "quadrupole_coupling_size_MHz": 34.4, "highest_NQR_line_MHz": 5.43}, "Ge2": {"Vzz_1e21_V_per_m2": -8.27, "asymmetry": 0.53, "isotope": "73Ge", "quadrupole_coupling_size_MHz": 39.2, "highest_NQR_line_MHz": 6.38}}}, "structure": {"cell": {"a": 4.939, "b": 8.537, "c": 6.784}, "sites": [["Ti", "4k", 0.25, 0.25, 0.6673], ["Nb", "2a", 0, 0, 0], ["Ge", "4g", 0, 0.3333, 0], ["Ge", "8l", 0.2444, 0.417, 0.3352]], "relaxed_in": "r²SCAN", "starting_structure": "a calculated one from the Alexandria database"}, "ground_state": {"method": "r²SCAN", "program": "dft", "energy_above_hull_meV_per_atom": 35, "magnetic_order": "none"}, "notes_on_the_results": {"notes": ["By Löwdin's projections, Nb's d orbitals hold 4.49 electrons, and dxy + dx²−y² − (dxz + dyz)/2 − dz² is −0.04, with z along the axis of Vzz. These counts move charge from anions to cations, so they compare only between sites with like neighbours, and to about 0.03 electron. A positive imbalance makes Vzz more positive, but uneven p orbitals, which aren't counted, often outweigh it.", "At Ti, Ge1 and Ge2, a coarser mesh of k-points may change the gradient by up to a quarter, or by 0.04 × 10²¹ V/m² where it is small."]}, "run_times": {"this_property": ["r²SCAN single point with electric field gradients, 2 runs (9 atoms): 23 s (1,280 k-points) and 46 s (2,800 k-points) on 16 vCPUs (AMD EPYC).", "r²SCAN single point (9 atoms, 640 k-points): 51 s on 4 vCPUs (AMD EPYC).", "Together these used 22 vCPU-minutes."]}}